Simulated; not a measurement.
{"formula": "LaSc5Zn4", "space_group": "P4/mmm", "property": "pair of antisites", "of": {"defect": "La and Sc on each other's sites", "charge": 0}, "method": {"name": "r²SCAN supercell, relaxed in a fixed cell", "program": "dft", "known_error": "It wasn't checked against measurement; in our tests larger cells changed it by up to 0.52 eV, and may change it by more where the two atoms aren't neighbours or leave their sites."}, "notes": ["Two nearby atoms of unlike elements, from among La, Sc and Zn, were exchanged in a supercell of 80 atoms that repeats every 9.5 Å, and all atoms were relaxed in the fixed cell.", "An element's sites are numbered in the order in which the structure lists them."], "values": {"energy_to_exchange_two_nearby_atoms_eV": 0.09}, "structure": {"cell": {"a": 3.35, "c": 18.63}, "sites": [["La", "1a", 0, 0, 0], ["Sc", "1d", 0.5, 0.5, 0.5], ["Sc", "2h", 0.5, 0.5, 0.1457], ["Sc", "2h", 0.5, 0.5, 0.3223], ["Zn", "2g", 0, 0, 0.2327], ["Zn", "2g", 0, 0, 0.4105]], "relaxed_in": "r²SCAN", "starting_structure": "a calculated one from the Alexandria database"}, "ground_state": {"method": "r²SCAN", "program": "dft", "energy_above_hull_meV_per_atom": 32, "magnetic_order": "none"}, "notes_on_the_results": {"notes": ["The cheapest pair is La–Sc2 (3.60 Å), whose exchange takes 0.09 eV.", "The mean distance to the atoms that were nearest to each site goes from 3.52 to 3.46 Å with Sc on La's site (5 La and 7 Sc, which end at 3.24 to 3.68 Å) and from 2.87 to 3.16 Å with La on Sc2's site (4 Zn).", "It has a net moment of 0.15 μB.", "A learned potential (PET-OMat) gave DFT its first guesses, and found no other low minimum by pushing the atoms around this pair, leaving aside any in which it goes back. Also relaxed: La–Sc3 (6.46 Å), 0.58 eV higher; Sc2–Zn1 (2.87 Å), 1.11 eV higher. That comparison is only on the relaxation's coarser k-points. Further pairs were relaxed only with that potential, which puts Sc2–Zn2 (5.47 Å), Sc3–Zn1 (2.90 Å), Sc3–Zn2 (2.88 Å) and 4 more higher, though it can misrank them."]}, "run_times": {"this_property": ["The learned potential PET-OMat, relaxations of a supercell with an antisite pair (80 atoms, 10 defect positions): 28 s on 16 vCPUs (Intel Xeon).", "r²SCAN relaxation in a fixed cell, 7 runs (80 atoms, 8 k-points): from 60 s (5 steps) to 5.4 min (spin-polarised, 5 steps) on 16 vCPUs (AMD EPYC), summing to 20 min.", "r²SCAN single point, 5 runs (80 atoms): from 3.4 min (8 k-points, spin-polarised) to 29 min (100 k-points, spin-polarised) on 16 vCPUs (AMD EPYC), summing to 48 min.", "r²SCAN single point, 2 runs (10 atoms): 7 s (64 k-points) and 23 s (800 k-points) on 4 vCPUs (AMD EPYC).", "Together these used 18 vCPU-hours.", "Its runs, timed or not, include those on the perfect crystal."]}}